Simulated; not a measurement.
{"formula": "Sc4MgAgZn2", "space_group": "R-3m", "property": "relaxed structure and formation energy", "method": {"name": "r²SCAN", "program": "dft", "known_error": "On alloys and other crystals with few anions or none in our tests, it missed measured formation enthalpies by 0.05 eV per atom and volumes by 1.5% on average. Its competing phases and elements may have used any of our builds. Put on one zero, their energies agreed within 0.13 meV per atom in nine of ten, but about one magnetic run in fifty ended in another state."}, "notes": ["A learned potential took the relaxation's first steps, and DFT finished it. No distortion of lower symmetry was looked for, except any that an order of spins or orbitals brings, so the crystal may be unstable against one.", "The hull is built from a list of measured and predicted phases of these elements, in the same method. Most of those were relaxed by a learned potential and then loosely by DFT, which in a few left the potential's cell as it was.", "In our tests the cohesive energies of 22 transition metals missed by 0.4 eV per atom on average, and a compound carries its elements' errors in proportion.", "The states at the Fermi level are averaged over about 0.1 eV.", "A label such as Sc1 counts that element's sites, in the structure's order.", "The formation energy is relative to hcp Sc (ferromagnetic in r²SCAN, unlike the real metal; the moments lower that metal by about 40 meV per Sc atom), hcp Mg, fcc Ag and hcp Zn.", "Our list of phases has no other structure of this formula, so none was compared."], "values": {"formation_energy_eV_per_atom": -0.267, "energy_above_hull_meV_per_atom": 18, "cohesive_energy_eV_per_atom": 3.22, "band_gap_eV": 0.0, "states_at_fermi_level_per_eV_per_atom": 0.71, "unenhanced_sommerfeld_coefficient_mJ_per_K2_per_mol_of_atoms": 1.68, "density_g_per_cm3": 4.63, "volume_Å3_per_atom": 19.86, "magnetic_order": "none", "dimensions_of_bonding": 3, "is_polar": false, "nearest_neighbours_Å": {"Sc–Ag": 2.85, "Sc–Zn": 2.87, "Sc–Mg": 2.99}, "neighbours": {"Sc1": "3 Ag at 2.93 Å, 1 Mg at 3.04 Å, 4 Zn at 3.04 Å and 6 Sc (3 at 3.32 and 3 at 3.39 Å)", "Sc2": "1 Ag at 2.85 Å, 4 Zn (3 at 2.87 and 1 at 2.90 Å), 3 Mg at 2.99 Å and 6 Sc (3 at 3.39 and 3 at 3.54 Å)", "Mg": "8 Sc (6 at 2.99 and 2 at 3.04 Å) and 6 Zn at 3.32 Å", "Ag": "8 Sc (2 at 2.85 and 6 at 2.93 Å) [cube]", "Zn": "8 Sc (3 at 2.87, 1 at 2.90 and 4 at 3.04 Å) and 3 Mg at 3.32 Å"}, "shortest_distances_of_other_pairs_Å": {"Ag–Zn": 3.51}, "lowest_mixture_of_other_formulas": [{"formula": "Sc2Zn", "space_group": "Pnma", "share_of_atoms": 0.45, "formation_energy_eV_per_atom": -0.295, "structure_is_from": "OQMD"}, {"formula": "Sc3AgZn2", "space_group": "P4/mmm", "share_of_atoms": 0.3, "formation_energy_eV_per_atom": -0.363, "structure_is_from": "Alexandria"}, {"formula": "ScMg4Ag", "space_group": "Cmmm", "share_of_atoms": 0.15, "formation_energy_eV_per_atom": -0.112, "structure_is_by_analogy": true}, {"formula": "ScMgAg2", "space_group": "Fm-3m", "share_of_atoms": 0.1, "formation_energy_eV_per_atom": -0.263, "structure_is_from": "the Materials Project"}], "energy_above_that_mixture_meV_per_atom": 18}, "structure": {"cell": {"a": 4.824, "c": 23.654}, "sites": [["Sc", "6c", 0, 0, 0.1284], ["Sc", "6c", 0, 0, 0.3797], ["Mg", "3a", 0, 0, 0], ["Ag", "3b", 0, 0, 0.5], ["Zn", "6c", 0, 0, 0.2569]], "relaxed_in": "r²SCAN", "before_relaxation": {"source": "a calculated one from the Alexandria database", "space_group": "R-3m", "cell": {"a": 4.84, "c": 23.795}, "sites": [["Sc", "6c", 0, 0, 0.1275], ["Sc", "6c", 0, 0, 0.3787], ["Mg", "3a", 0, 0, 0], ["Ag", "3b", 0, 0, 0.5], ["Zn", "6c", 0, 0, 0.2564]]}}, "notes_on_the_results": {"notes": ["No lower state came from starting with parallel or opposed spins."]}, "run_times": {"relaxation_and_ground_state": ["The learned potential PET-MAD, first guess at the structure, which DFT may not use (8 atoms): 13 s on 4 vCPUs (Intel Xeon).", "r²SCAN single point, 9 runs (8 atoms): from 7 s (242 k-points, light settings) to 17 s (242 k-points, spin-polarised, light settings) on 4 vCPUs (AMD EPYC), summing to 1.9 min.", "r²SCAN single point, 2 runs (16 atoms, 121 k-points, spin-polarised, light settings): 8 to 11 s each on 16 vCPUs (AMD EPYC).", "r²SCAN relaxation (8 atoms, 256 k-points, 4 steps): 23 s on 4 vCPUs (AMD EPYC).", "r²SCAN single point with band energies (8 atoms, 256 k-points, bands at 154 k-points): 8 s on 16 vCPUs (AMD EPYC).", "Together these used 17 vCPU-minutes."]}}